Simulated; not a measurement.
{"formula": "MnCo3Al2", "space_group": "P-3m1", "property": "surface energy and work function", "of": {"face": "(0 0 0 1)", "terminations": ["Co, with Al at 0.81 Å, Co at 1.62 Å and Al at 2.49 Å beneath it as cut", "Al, with Co at 0.75 Å beneath it as cut"]}, "method": {"name": "r²SCAN on a slab", "program": "dft", "known_error": "In our r²SCAN tests on four faces of Fe and Ni, work functions were 0.25 to 1.0 eV too low, and Fe's mean surface energy matched measurement; other magnets' are untested."}, "notes": ["The surface stress is rough: in our test on one face of a metal, it went from 0.8 to 1.9 N/m with the mesh and the thickness.", "The moments are sizes, for each element's outermost atoms, however deep those lie. Each is within a sphere whose radius is about 0.4 of its atom's shortest bond, so a change in that bond at the face changes the value by that alone.", "The cut breaks 35.9 Co–Al (2.43 to 2.49 Å), 21.6 Al–Al (2.86 Å), 21.6 Co–Co (2.83 Å) and 7.2 Mn–Co (2.50 Å) bonds per nm², for the two new faces together.", "The slab's two sides differ, so its energy and stress are their means, and any pair of numbers is in the order of the terminations.", "The slab is bare and stoichiometric. A learned potential (PET-OMat) chose its cut and starting positions, from which r²SCAN relaxed it, with its middle held. A reconstruction may have been missed, and no other thickness was tried.", "The remaining notes are on the crystal's structure and ground state.", "r²SCAN puts the magnetic metals Cr, Fe and Co too low in energy beside many of their compounds, so one that has been made can seem unstable, most of all where that element is among its competing phases.", "r²SCAN can give a metal moments that are too large, or that the real one lacks, and can choose the wrong order."], "caution": "Some of these results are doubtful; see the notes after them.", "structure": {"cell": {"a": 4.008, "c": 9.849}, "sites": [["Mn", "2d", "1/3", "2/3", 0.1644], ["Co", "2c", 0, 0, 0.2531], ["Co", "2d", "1/3", "2/3", 0.4178], ["Co", "2d", "1/3", "2/3", 0.9161], ["Al", "1a", 0, 0, 0], ["Al", "1b", 0, 0, 0.5], ["Al", "2d", "1/3", "2/3", 0.6702]], "relaxed_in": "r²SCAN", "starting_structure": "a guess, made by putting other elements into another crystal's structure, and relaxing or resizing it with learned potentials", "slab": {"atoms": 24, "thickness_A": 19.7, "surface_cell": {"a": 4.01, "b": 4.01, "gamma": 120.0}}}, "values": {"mean_surface_energy_J_per_m2": 2.74, "work_function_eV": [4.34, 4.36], "mean_tensile_surface_stress_averaged_over_directions_N_per_m": -1.0, "outer_atoms_move_out_from_slab_middle_A": [{"Co": -0.17}, {"Al": -0.05}], "moment_within_spheres_of_topmost_atoms_μB": [{"Co": 1.73, "Mn": 3.12}, {"Co": 1.38, "Mn": 3.16}], "their_moment_within_spheres_in_the_crystal_μB": [{"Co": 0.34, "Mn": 3.07}, {"Co": 0.82, "Mn": 3.07}]}, "ground_state": {"method": "r²SCAN", "program": "dft", "energy_above_hull_meV_per_atom": 6, "magnetic_order": "antiferromagnetic"}, "notes_on_the_results": {"notes": ["The slab was started in the crystal's magnetic order, and no other was tried, but the spins of some Co atoms near a face turned over.", "Another cut of this face gives 2.52 J/m², as the mean of its two sides."]}, "run_times": {"this_property": ["The learned potential PET-OMat, first guess at the structure, which DFT may not use (24 atoms): 8 s on 4 vCPUs (AMD EPYC).", "The learned potential PET-OMat, screening and relaxations of candidate slabs, 3 runs (at most 96 atoms): from 47 s (1 face) to 2.1 min (6 faces) on 16 vCPUs (AMD EPYC), summing to 4.0 min.", "r²SCAN relaxation in a fixed cell, 6 runs (spin-polarised, cell with vacuum): from 65 s (24 atoms, 81 k-points, 7 steps) to 25 min (96 atoms, 18 k-points, 7 steps) on 16 vCPUs, summing to 59 min.", "r²SCAN single point, 10 runs (spin-polarised): from 50 s (24 atoms, 784 k-points) to 21 min (96 atoms, 42 k-points, cell with vacuum) on 16 vCPUs (Intel Xeon), summing to 73 min.", "Together these used 36 vCPU-hours.", "These runs were for 6 cuts of its faces together."]}}